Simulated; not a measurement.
{"material": "amorphous B₂Ge₂O₇ on 4H-SiC", "family": "amorphous insulators on GaN and silicon carbide", "design": {"channel": "4H-SiC", "host": "Ge", "guest": "B", "share": 0.5, "nitrogen": 0}, "what": "one periodic stack of amorphous B₂Ge₂O₇ and 4H-SiC(0001), with two interfaces", "formula": "B20C120Ge20H24O82Si120", "method": "Quenched from the melt with the learned potential PET-MAD, and partly relaxed in r²SCAN with the channel's inner planes held. The barriers use this stack's line-up, HSE06 edges for the channel, and dielectric-dependent PBE0 edges for the vibrating glass. The channel is two mirrored halves, whose backs are capped with hydrogen and face each other across a gap.", "check_against_measurements": {"summary": "Barriers for holes were compared with 18 photoemission values from three groups, mostly of simple oxides on GaN. A change of insulator within one group's values was 0.63 eV off, against 1.03 eV for predicting no change, but among the metal oxides alone it was hardly better than predicting no change. Barriers for electrons failed the same check (1.6 eV off, no better than no change), and oxynitrides, the interface's own dipole and the other properties are unchecked.", "properties": {"barrier for holes": {"bar": "missed, with an error in a change of 0.63 eV, where 0.5 was allowed and predicting no change gives 1.03", "least_change_taken_as_resolved": "0.65 eV"}}, "failed": {"barrier for electrons": "an error in a change of 1.63 eV, against a bar of 0.50 and 1.60 for predicting no change"}}, "known_limit": "Against 12 measured cases on GaN and SiC, ten of this method's conduction edges were within about 0.8 eV, as often high as low. MgO's was about 3 eV too low, and that of an oxide of Al and Ti 1.5 eV too high. So a change in the barrier for electrons between insulators was no better than predicting none.", "caveats": ["By our own rule, a cell is partly crystallised if its cations' strongest Bragg peak is over half a perfect crystal's. Glassy ones have 0.15 to 0.4 of it, and some lie between.", "The hybrid's gaps of these glasses can miss those of real films by about 2 eV either way. Silica's is 9.9 eV against a measured 8.9 (Afanas'ev and Stesmans, 2000), and MgO's barriers on GaN are 2.3 eV for holes and 0.1 for electrons, against a measured 1.2 and 2.8 (Supardan and colleagues, 2019)."], "quench_ps": 13.8, "partly_crystallised": false, "strongest_bragg_peak_of_the_cations": 0.231, "barriers_ev": {"electrons": 1.538, "holes": 3.625}, "r2scan_gap_at_one_k_point_ev": 0.005, "largest_force_left_ev_angstrom": 0.19, "structure_from_learned_potential": {"lattice_angstrom": [[9.228, 5.328, 0.0], [-9.228, 5.328, 0.0], [0.0, 0.0, 46.721]], "sites_fractional": [["Si", 0.0003, 0.5083, 0.586], ["Si", 0.1625, 0.8325, 0.5863], ["Si", 0.0001, 0.0078, 0.5881], ["Si", 0.1663, 0.3398, 0.5865], ["Si", 0.3292, 0.6661, 0.5877], ["Si", 0.3359, 0.1678, 0.5864], ["Si", 0.5014, 0.5023, 0.5857], ["Si", 0.6659, 0.8348, 0.5868], ["Si", 0.496, 0.0058, 0.5875], ["Si", 0.6736, 0.34, 0.5884], ["Si", 0.8354, 0.6766, 0.5851], ["Si", 0.8311, 0.167, 0.5862], ["C", 0.1681, 0.6695, 0.572], ["C", 0.3304, 0.0001, 0.5726], ["C", 0.1692, 0.1724, 0.5742], ["C", 0.3342, 0.5032, 0.5728], ["C", 0.4979, 0.8367, 0.575], ["C", 0.5035, 0.3352, 0.5736], ["C", 0.6656, 0.67, 0.5724], ["C", 0.8324, 0.0011, 0.5729], ["C", 0.6656, 0.1696, 0.5736], ["C", 0.833, 0.5057, 0.5727], ["C", 0.0021, 0.8426, 0.5723], ["C", 0.998, 0.3368, 0.5732], ["Si", 0.1671, 0.6671, 0.5326], ["Si", 0.3325, 0.9996, 0.5328], ["Si", 0.167, 0.1673, 0.5333], ["Si", 0.3331, 0.5005, 0.5328], ["Si", 0.4993, 0.834, 0.5336], ["Si", 0.5011, 0.3335, 0.5331], ["Si", 0.6665, 0.6673, 0.5325], ["Si", 0.8332, 0.9997, 0.5329], ["Si", 0.6663, 0.1673, 0.5332], ["Si", 0.8329, 0.5005, 0.5328], ["Si", 0.0007, 0.8356, 0.5327], ["Si", 0.9995, 0.334, 0.5329], ["C", 0.1667, 0.5, 0.5193], ["C", 0.3333, 0.8333, 0.5193], ["C", 0.1667, 1.0, 0.5193], ["C", 0.3333, 0.3333, 0.5193], ["C", 0.5, 0.6667, 0.5193], ["C", 0.5, 0.1667, 0.5193], ["C", 0.6667, 0.5, 0.5193], ["C", 0.8333, 0.8333, 0.5193], ["C", 0.6667, 1.0, 0.5193], ["C", 0.8333, 0.3333, 0.5193], ["C", 0.0, 0.6667, 0.5193], ["C", 0.0, 0.1667, 0.5193], ["Si", 0.1667, 0.5, 0.4788], ["Si", 0.3333, 0.8333, 0.4788], ["Si", 0.1667, 1.0, 0.4788], ["Si", 0.3333, 0.3333, 0.4788], ["Si", 0.5, 0.6667, 0.4788], ["Si", 0.5, 0.1667, 0.4788], ["Si", 0.6667, 0.5, 0.4788], ["Si", 0.8333, 0.8333, 0.4788], ["Si", 0.6667, 1.0, 0.4788], ["Si", 0.8333, 0.3333, 0.4788], ["Si", 0.0, 0.6667, 0.4788], ["Si", 0.0, 0.1667, 0.4788], ["C", 0.1667, 0.6667, 0.4653], ["C", 0.3333, 0.0, 0.4653], ["C", 0.1667, 0.1667, 0.4653], ["C", 0.3333, 0.5, 0.4653], ["C", 0.5, 0.8333, 0.4653], ["C", 0.5, 0.3333, 0.4653], ["C", 0.6667, 0.6667, 0.4653], ["C", 0.8333, 0.0, 0.4653], ["C", 0.6667, 0.1667, 0.4653], ["C", 0.8333, 0.5, 0.4653], ["C", 0.0, 0.8333, 0.4653], ["C", 0.0, 0.3333, 0.4653], ["Si", 0.1667, 0.6667, 0.4249], ["Si", 0.3333, 0.0, 0.4249], ["Si", 0.1667, 0.1667, 0.4249], ["Si", 0.3333, 0.5, 0.4249], ["Si", 0.5, 0.8333, 0.4249], ["Si", 0.5, 0.3333, 0.4249], ["Si", 0.6667, 0.6667, 0.4249], ["Si", 0.8333, 0.0, 0.4249], ["Si", 0.6667, 0.1667, 0.4249], ["Si", 0.8333, 0.5, 0.4249], ["Si", 0.0, 0.8333, 0.4249], ["Si", 0.0, 0.3333, 0.4249], ["C", 1.0, 0.5, 0.4115], ["C", 0.1667, 0.8333, 0.4115], ["C", 0.0, 0.0, 0.4115], ["C", 0.1667, 0.3333, 0.4115], ["C", 0.3333, 0.6667, 0.4115], ["C", 0.3333, 0.1667, 0.4115], ["C", 0.5, 0.5, 0.4115], ["C", 0.6667, 0.8333, 0.4115], ["C", 0.5, 1.0, 0.4115], ["C", 0.6667, 0.3333, 0.4115], ["C", 0.8333, 0.6667, 0.4115], ["C", 0.8333, 0.1667, 0.4115], ["Si", 1.0, 0.5, 0.371], ["Si", 0.1667, 0.8333, 0.371], ["Si", 0.0, 0.0, 0.371], ["Si", 0.1667, 0.3333, 0.371], ["Si", 0.3333, 0.6667, 0.371], ["Si", 0.3333, 0.1667, 0.371], ["Si", 0.5, 0.5, 0.371], ["Si", 0.6667, 0.8333, 0.371], ["Si", 0.5, 1.0, 0.371], ["Si", 0.6667, 0.3333, 0.371], ["Si", 0.8333, 0.6667, 0.371], ["Si", 0.8333, 0.1667, 0.371], ["C", 0.1667, 0.6667, 0.3575], ["C", 0.3333, 0.0, 0.3575], ["C", 0.1667, 0.1667, 0.3575], ["C", 0.3333, 0.5, 0.3575], ["C", 0.5, 0.8333, 0.3575], ["C", 0.5, 0.3333, 0.3575], ["C", 0.6667, 0.6667, 0.3575], ["C", 0.8333, 0.0, 0.3575], ["C", 0.6667, 0.1667, 0.3575], ["C", 0.8333, 0.5, 0.3575], ["C", 0.0, 0.8333, 0.3575], ["C", 0.0, 0.3333, 0.3575], ["H", 0.1667, 0.6667, 0.3346], ["H", 0.3333, 0.0, 0.3346], ["H", 0.1667, 0.1667, 0.3346], ["H", 0.3333, 0.5, 0.3346], ["H", 0.5, 0.8333, 0.3346], ["H", 0.5, 0.3333, 0.3346], ["H", 0.6667, 0.6667, 0.3346], ["H", 0.8333, 0.0, 0.3346], ["H", 0.6667, 0.1667, 0.3346], ["H", 0.8333, 0.5, 0.3346], ["H", 0.0, 0.8333, 0.3346], ["H", 0.0, 0.3333, 0.3346], ["Si", 0.0061, 0.5044, 0.9985], ["Si", 0.1666, 0.8362, 0.0017], ["Si", 0.0006, 0.0023, 0.0004], ["Si", 0.1659, 0.3336, 0.001], ["Si", 0.3338, 0.673, 0.0008], ["Si", 0.3336, 0.1683, 0.0005], ["Si", 0.4951, 0.5016, 0.9986], ["Si", 0.6675, 0.8401, 0.9977], ["Si", 0.5045, 0.0044, 0.0001], ["Si", 0.6657, 0.3346, 0.9992], ["Si", 0.8353, 0.671, 0.9995], ["Si", 0.8293, 0.1678, 0.9993], ["C", 0.1665, 0.6692, 0.0143], ["C", 0.3354, 0.0026, 0.0136], ["C", 0.1669, 0.1675, 0.0141], ["C", 0.3321, 0.503, 0.0138], ["C", 0.502, 0.8361, 0.0138], ["C", 0.5, 0.3371, 0.013], ["C", 0.6652, 0.669, 0.0113], ["C", 0.8339, 0.0026, 0.0132], ["C", 0.6672, 0.1716, 0.0144], ["C", 0.8358, 0.5025, 0.0119], ["C", 0.9993, 0.8358, 0.0148], ["C", 0.9988, 0.3348, 0.0128], ["Si", 0.1663, 0.6667, 0.0541], ["Si", 0.3341, 0.0006, 0.0538], ["Si", 0.1665, 0.1665, 0.0541], ["Si", 0.3335, 0.5007, 0.0538], ["Si", 0.5009, 0.8339, 0.0537], ["Si", 0.5002, 0.3342, 0.0535], ["Si", 0.6661, 0.6673, 0.0528], ["Si", 0.8331, 0.0002, 0.0534], ["Si", 0.6669, 0.1677, 0.0539], ["Si", 0.834, 0.5002, 0.053], ["Si", 0.9995, 0.8336, 0.0543], ["Si", 0.9993, 0.3335, 0.0534], ["C", 0.1667, 0.5, 0.0672], ["C", 0.3333, 0.8333, 0.0672], ["C", 0.1667, 1.0, 0.0672], ["C", 0.3333, 0.3333, 0.0672], ["C", 0.5, 0.6667, 0.0672], ["C", 0.5, 0.1667, 0.0672], ["C", 0.6667, 0.5, 0.0672], ["C", 0.8333, 0.8333, 0.0672], ["C", 0.6667, 1.0, 0.0672], ["C", 0.8333, 0.3333, 0.0672], ["C", 0.0, 0.6667, 0.0672], ["C", 0.0, 0.1667, 0.0672], ["Si", 0.1667, 0.5, 0.1078], ["Si", 0.3333, 0.8333, 0.1078], ["Si", 0.1667, 1.0, 0.1078], ["Si", 0.3333, 0.3333, 0.1078], ["Si", 0.5, 0.6667, 0.1078], ["Si", 0.5, 0.1667, 0.1078], ["Si", 0.6667, 0.5, 0.1078], ["Si", 0.8333, 0.8333, 0.1078], ["Si", 0.6667, 1.0, 0.1078], ["Si", 0.8333, 0.3333, 0.1078], ["Si", 0.0, 0.6667, 0.1078], ["Si", 0.0, 0.1667, 0.1078], ["C", 0.1667, 0.6667, 0.1213], ["C", 0.3333, 0.0, 0.1213], ["C", 0.1667, 0.1667, 0.1213], ["C", 0.3333, 0.5, 0.1213], ["C", 0.5, 0.8333, 0.1213], ["C", 0.5, 0.3333, 0.1213], ["C", 0.6667, 0.6667, 0.1213], ["C", 0.8333, 0.0, 0.1213], ["C", 0.6667, 0.1667, 0.1213], ["C", 0.8333, 0.5, 0.1213], ["C", 0.0, 0.8333, 0.1213], ["C", 0.0, 0.3333, 0.1213], ["Si", 0.1667, 0.6667, 0.1617], ["Si", 0.3333, 0.0, 0.1617], ["Si", 0.1667, 0.1667, 0.1617], ["Si", 0.3333, 0.5, 0.1617], ["Si", 0.5, 0.8333, 0.1617], ["Si", 0.5, 0.3333, 0.1617], ["Si", 0.6667, 0.6667, 0.1617], ["Si", 0.8333, 0.0, 0.1617], ["Si", 0.6667, 0.1667, 0.1617], ["Si", 0.8333, 0.5, 0.1617], ["Si", 0.0, 0.8333, 0.1617], ["Si", 0.0, 0.3333, 0.1617], ["C", 1.0, 0.5, 0.175], ["C", 0.1667, 0.8333, 0.175], ["C", 0.0, 0.0, 0.175], ["C", 0.1667, 0.3333, 0.175], ["C", 0.3333, 0.6667, 0.175], ["C", 0.3333, 0.1667, 0.175], ["C", 0.5, 0.5, 0.175], ["C", 0.6667, 0.8333, 0.175], ["C", 0.5, 1.0, 0.175], ["C", 0.6667, 0.3333, 0.175], ["C", 0.8333, 0.6667, 0.175], ["C", 0.8333, 0.1667, 0.175], ["Si", 1.0, 0.5, 0.2156], ["Si", 0.1667, 0.8333, 0.2156], ["Si", 0.0, 0.0, 0.2156], ["Si", 0.1667, 0.3333, 0.2156], ["Si", 0.3333, 0.6667, 0.2156], ["Si", 0.3333, 0.1667, 0.2156], ["Si", 0.5, 0.5, 0.2156], ["Si", 0.6667, 0.8333, 0.2156], ["Si", 0.5, 1.0, 0.2156], ["Si", 0.6667, 0.3333, 0.2156], ["Si", 0.8333, 0.6667, 0.2156], ["Si", 0.8333, 0.1667, 0.2156], ["C", 0.1667, 0.6667, 0.2291], ["C", 0.3333, 0.0, 0.2291], ["C", 0.1667, 0.1667, 0.2291], ["C", 0.3333, 0.5, 0.2291], ["C", 0.5, 0.8333, 0.2291], ["C", 0.5, 0.3333, 0.2291], ["C", 0.6667, 0.6667, 0.2291], ["C", 0.8333, 0.0, 0.2291], ["C", 0.6667, 0.1667, 0.2291], ["C", 0.8333, 0.5, 0.2291], ["C", 0.0, 0.8333, 0.2291], ["C", 0.0, 0.3333, 0.2291], ["H", 0.1667, 0.6667, 0.252], ["H", 0.3333, 0.0, 0.252], ["H", 0.1667, 0.1667, 0.252], ["H", 0.3333, 0.5, 0.252], ["H", 0.5, 0.8333, 0.252], ["H", 0.5, 0.3333, 0.252], ["H", 0.6667, 0.6667, 0.252], ["H", 0.8333, 0.0, 0.252], ["H", 0.6667, 0.1667, 0.252], ["H", 0.8333, 0.5, 0.252], ["H", 0.0, 0.8333, 0.252], ["H", 0.0, 0.3333, 0.252], ["O", 0.1466, 0.8159, 0.6205], ["Ge", 0.7076, 0.8392, 0.7137], ["O", 0.4779, 0.5105, 0.8721], ["O", 0.8028, 0.0677, 0.9148], ["O", 0.0578, 0.7458, 0.7274], ["O", 0.0773, 0.8303, 0.8094], ["O", 0.6703, 0.4499, 0.8571], ["O", 0.2128, 0.2002, 0.7467], ["O", 0.5191, 0.2703, 0.7562], ["O", 0.1669, 0.7131, 0.9171], ["O", 0.1191, 0.5728, 0.7382], ["O", 0.2545, 0.5049, 0.9217], ["O", 0.7683, 0.8699, 0.7921], ["B", 0.3256, 0.167, 0.9369], ["O", 0.4556, 0.2246, 0.7099], ["Ge", 0.1194, 0.6933, 0.7983], ["O", 0.4284, 0.5185, 0.8239], ["O", 0.4815, 0.0247, 0.6222], ["B", 0.0759, 0.4288, 0.7415], ["O", 0.8292, 0.5321, 0.6568], ["O", 0.1677, 0.3292, 0.9665], ["Ge", 0.3149, 0.4098, 0.9425], ["O", 0.853, 0.6907, 0.9648], ["O", 0.3542, 0.1603, 0.6212], ["Ge", 0.9167, 0.1071, 0.6456], ["Ge", 0.6562, 0.1685, 0.8342], ["B", 0.5535, 0.2251, 0.7315], ["O", 0.7719, 0.3098, 0.8117], ["O", 0.6886, 0.3394, 0.6231], ["O", 0.4747, 0.4977, 0.9636], ["O", 0.1073, 0.525, 0.6697], ["B", 0.6704, 0.3288, 0.9359], ["B", 0.3736, 0.0509, 0.8489], ["O", 0.792, 0.9421, 0.6638], ["B", 0.4524, 0.5983, 0.7998], ["O", 0.0013, 0.3252, 0.7216], ["O", 0.1207, 0.4036, 0.7673], ["Ge", 0.9988, 0.8268, 0.7025], ["O", 0.8139, 0.7622, 0.7079], ["B", 0.6939, 0.8208, 0.6492], ["O", 0.3312, 0.1745, 0.9661], ["Ge", 0.6243, 0.9044, 0.7949], ["O", 0.8105, 0.1592, 0.9652], ["B", 0.0644, 0.2989, 0.7875], ["O", 0.7082, 0.1924, 0.8697], ["O", 0.3336, 0.4802, 0.6683], ["Ge", 0.8501, 0.2073, 0.891], ["B", 0.5789, 0.4807, 0.8643], ["O", 0.9219, 0.384, 0.905], ["Ge", 0.9805, 0.6801, 0.6397], ["O", 0.0572, 0.0352, 0.8188], ["Ge", 0.3918, 0.3087, 0.7392], ["O", 0.3291, 0.6818, 0.9662], ["O", 0.0093, 0.9949, 0.9652], ["Ge", 0.1865, 0.6, 0.9412], ["O", 0.4484, 0.1298, 0.6643], ["O", 0.0038, 0.5296, 0.6202], ["O", 0.4099, 0.003, 0.8729], ["O", 0.0415, 0.808, 0.668], ["B", 0.3837, 0.513, 0.8513], ["O", 0.0287, 0.515, 0.9635], ["O", 0.5775, 0.8979, 0.7054], ["O", 0.0001, 0.0331, 0.6227], ["Ge", 0.6573, 0.0307, 0.7331], ["B", 0.4772, 0.2478, 0.6793], ["O", 0.5067, 0.5005, 0.62], ["B", 0.1259, 0.9571, 0.8236], ["O", 0.9461, 0.1661, 0.7822], ["O", 0.6705, 0.8596, 0.9631], ["O", 0.0036, 0.2379, 0.6709], ["O", 0.6562, 0.0087, 0.8252], ["O", 0.9925, 0.229, 0.8684], ["B", 0.5057, 0.5871, 0.748], ["O", 0.9289, 0.5484, 0.7961], ["O", 0.9447, 0.6079, 0.8911], ["Ge", 0.212, 0.4969, 0.6453], ["O", 0.5826, 0.99, 0.7674], ["B", 0.7756, 0.3934, 0.6483], ["O", 0.6232, 0.6984, 0.6662], ["O", 0.023, 0.829, 0.9144], ["O", 0.6525, 0.1886, 0.7251], ["O", 0.4794, 0.1377, 0.8297], ["Ge", 0.9484, 0.0056, 0.7888], ["B", 0.8668, 0.4755, 0.9043], ["Ge", 0.009, 0.8428, 0.9507], ["O", 0.1078, 0.0149, 0.7109], ["O", 0.0203, 0.9663, 0.7585], ["O", 0.8239, 0.1552, 0.6207], ["O", 0.6573, 0.3379, 0.9647], ["B", 0.1099, 0.0579, 0.7382], ["O", 0.6609, 0.8251, 0.6214], ["B", 0.429, 0.1044, 0.6353], ["O", 0.4727, 0.7344, 0.8011], ["Ge", 0.6674, 0.0068, 0.9439], ["O", 0.5206, 0.9189, 0.9175], ["O", 0.1316, 0.3319, 0.8135], ["Ge", 0.9553, 0.3755, 0.6876], ["Ge", 0.5017, 0.5184, 0.6565], ["O", 0.596, 0.726, 0.7428], ["O", 0.2575, 0.5006, 0.86], ["O", 0.9927, 0.4708, 0.838], ["Ge", 0.0858, 0.378, 0.846], ["O", 0.849, 0.7028, 0.619], ["O", 0.4532, 0.5302, 0.7747], ["Ge", 0.4589, 0.0359, 0.9087], ["O", 0.5217, 0.0127, 0.9663], ["O", 0.319, 0.6492, 0.6226], ["B", 0.8934, 0.4421, 0.8156], ["O", 0.7924, 0.2989, 0.6657], ["O", 0.1559, 0.836, 0.967], ["B", 0.0471, 0.7168, 0.9069], ["O", 0.8128, 0.0122, 0.7316], ["O", 0.3274, 0.2795, 0.922], ["O", 0.92, 0.5083, 0.7067], ["O", 0.2331, 0.009, 0.8437], ["O", 0.315, 0.0512, 0.9229], ["O", 0.6078, 0.2014, 0.9214], ["O", 0.5315, 0.3856, 0.6711], ["B", 0.0288, 0.6064, 0.7231], ["O", 0.7517, 0.4536, 0.9207], ["O", 0.1588, 0.3487, 0.6213], ["O", 0.4596, 0.4826, 0.7265]]}, "structure_after_r2scan": {"lattice_angstrom": [[9.228, 5.328, 0.0], [-9.228, 5.328, 0.0], [0.0, 0.0, 46.721]], "sites_fractional": [["Si", 0.0015, 0.5041, 0.5858], ["Si", 0.1635, 0.8296, 0.5857], ["Si", 0.0004, 0.0031, 0.5877], ["Si", 0.1662, 0.3353, 0.5866], ["Si", 0.3296, 0.6625, 0.5877], ["Si", 0.3363, 0.1639, 0.5864], ["Si", 0.5017, 0.4979, 0.586], ["Si", 0.6649, 0.8296, 0.5867], ["Si", 0.4963, 0.0012, 0.5868], ["Si", 0.6742, 0.3358, 0.5884], ["Si", 0.8358, 0.6721, 0.5856], ["Si", 0.831, 0.1625, 0.5864], ["C", 0.1684, 0.6657, 0.572], ["C", 0.3303, 0.9968, 0.5723], ["C", 0.169, 0.1683, 0.5744], ["C", 0.3343, 0.4993, 0.5732], ["C", 0.4978, 0.8326, 0.575], ["C", 0.5035, 0.3316, 0.5738], ["C", 0.6657, 0.6656, 0.5727], ["C", 0.8315, 0.9965, 0.5731], ["C", 0.666, 0.166, 0.5736], ["C", 0.8337, 0.502, 0.573], ["C", 0.0009, 0.8382, 0.5724], ["C", 0.9977, 0.3324, 0.5734], ["Si", 0.1675, 0.6668, 0.5325], ["Si", 0.3327, 0.9993, 0.5325], ["Si", 0.1674, 0.1669, 0.5333], ["Si", 0.3335, 0.5001, 0.5329], ["Si", 0.4993, 0.8333, 0.5335], ["Si", 0.5014, 0.3331, 0.5332], ["Si", 0.6669, 0.6667, 0.5326], ["Si", 0.8332, 0.9991, 0.5329], ["Si", 0.6667, 0.167, 0.5331], ["Si", 0.8332, 0.5002, 0.5329], ["Si", 0.0006, 0.8351, 0.5326], ["Si", 0.9996, 0.3335, 0.533], ["C", 0.1667, 0.5, 0.5193], ["C", 0.3333, 0.8333, 0.5193], ["C", 0.1667, 1.0, 0.5193], ["C", 0.3333, 0.3333, 0.5193], ["C", 0.5, 0.6667, 0.5193], ["C", 0.5, 0.1667, 0.5193], ["C", 0.6667, 0.5, 0.5193], ["C", 0.8333, 0.8333, 0.5193], ["C", 0.6667, 1.0, 0.5193], ["C", 0.8333, 0.3333, 0.5193], ["C", 0.0, 0.6667, 0.5193], ["C", 0.0, 0.1667, 0.5193], ["Si", 0.1667, 0.5, 0.4788], ["Si", 0.3333, 0.8333, 0.4788], ["Si", 0.1667, 1.0, 0.4788], ["Si", 0.3333, 0.3333, 0.4788], ["Si", 0.5, 0.6667, 0.4788], ["Si", 0.5, 0.1667, 0.4788], ["Si", 0.6667, 0.5, 0.4788], ["Si", 0.8333, 0.8333, 0.4788], ["Si", 0.6667, 1.0, 0.4788], ["Si", 0.8333, 0.3333, 0.4788], ["Si", 0.0, 0.6667, 0.4788], ["Si", 0.0, 0.1667, 0.4788], ["C", 0.1667, 0.6667, 0.4653], ["C", 0.3333, 0.0, 0.4653], ["C", 0.1667, 0.1667, 0.4653], ["C", 0.3333, 0.5, 0.4653], ["C", 0.5, 0.8333, 0.4653], ["C", 0.5, 0.3333, 0.4653], ["C", 0.6667, 0.6667, 0.4653], ["C", 0.8333, 0.0, 0.4653], ["C", 0.6667, 0.1667, 0.4653], ["C", 0.8333, 0.5, 0.4653], ["C", 0.0, 0.8333, 0.4653], ["C", 0.0, 0.3333, 0.4653], ["Si", 0.1667, 0.6667, 0.4249], ["Si", 0.3333, 0.0, 0.4249], ["Si", 0.1667, 0.1667, 0.4249], ["Si", 0.3333, 0.5, 0.4249], ["Si", 0.5, 0.8333, 0.4249], ["Si", 0.5, 0.3333, 0.4249], ["Si", 0.6667, 0.6667, 0.4249], ["Si", 0.8333, 0.0, 0.4249], ["Si", 0.6667, 0.1667, 0.4249], ["Si", 0.8333, 0.5, 0.4249], ["Si", 0.0, 0.8333, 0.4249], ["Si", 0.0, 0.3333, 0.4249], ["C", 1.0, 0.5, 0.4115], ["C", 0.1667, 0.8333, 0.4115], ["C", 0.0, 0.0, 0.4115], ["C", 0.1667, 0.3333, 0.4115], ["C", 0.3333, 0.6667, 0.4115], ["C", 0.3333, 0.1667, 0.4115], ["C", 0.5, 0.5, 0.4115], ["C", 0.6667, 0.8333, 0.4115], ["C", 0.5, 1.0, 0.4115], ["C", 0.6667, 0.3333, 0.4115], ["C", 0.8333, 0.6667, 0.4115], ["C", 0.8333, 0.1667, 0.4115], ["Si", 1.0, 0.5, 0.371], ["Si", 0.1667, 0.8333, 0.371], ["Si", 0.0, 0.0, 0.371], ["Si", 0.1667, 0.3333, 0.371], ["Si", 0.3333, 0.6667, 0.371], ["Si", 0.3333, 0.1667, 0.371], ["Si", 0.5, 0.5, 0.371], ["Si", 0.6667, 0.8333, 0.371], ["Si", 0.5, 1.0, 0.371], ["Si", 0.6667, 0.3333, 0.371], ["Si", 0.8333, 0.6667, 0.371], ["Si", 0.8333, 0.1667, 0.371], ["C", 0.1667, 0.6667, 0.3575], ["C", 0.3333, 0.0, 0.3575], ["C", 0.1667, 0.1667, 0.3575], ["C", 0.3333, 0.5, 0.3575], ["C", 0.5, 0.8333, 0.3575], ["C", 0.5, 0.3333, 0.3575], ["C", 0.6667, 0.6667, 0.3575], ["C", 0.8333, 0.0, 0.3575], ["C", 0.6667, 0.1667, 0.3575], ["C", 0.8333, 0.5, 0.3575], ["C", 0.0, 0.8333, 0.3575], ["C", 0.0, 0.3333, 0.3575], ["H", 0.1667, 0.6667, 0.3346], ["H", 0.3333, 0.0, 0.3346], ["H", 0.1667, 0.1667, 0.3346], ["H", 0.3333, 0.5, 0.3346], ["H", 0.5, 0.8333, 0.3346], ["H", 0.5, 0.3333, 0.3346], ["H", 0.6667, 0.6667, 0.3346], ["H", 0.8333, 0.0, 0.3346], ["H", 0.6667, 0.1667, 0.3346], ["H", 0.8333, 0.5, 0.3346], ["H", 0.0, 0.8333, 0.3346], ["H", 0.0, 0.3333, 0.3346], ["Si", 0.0071, 0.5025, 0.9982], ["Si", 0.166, 0.8336, 0.0016], ["Si", 0.0006, 0.9992, 0.9998], ["Si", 0.1657, 0.3316, 0.0009], ["Si", 0.3349, 0.6716, 0.0012], ["Si", 0.3334, 0.1666, 0.0006], ["Si", 0.495, 0.4994, 0.9987], ["Si", 0.6666, 0.836, 0.9986], ["Si", 0.5038, 0.0022, 0.0], ["Si", 0.6655, 0.332, 0.9985], ["Si", 0.8341, 0.668, 0.9996], ["Si", 0.8292, 0.1655, 0.999], ["C", 0.1664, 0.6672, 0.0143], ["C", 0.3343, 0.0001, 0.0134], ["C", 0.1657, 0.1649, 0.0138], ["C", 0.3315, 0.5006, 0.0138], ["C", 0.5016, 0.8344, 0.0141], ["C", 0.5002, 0.3348, 0.0128], ["C", 0.6642, 0.6655, 0.0117], ["C", 0.8339, 0.0, 0.013], ["C", 0.6663, 0.1691, 0.0142], ["C", 0.835, 0.4993, 0.0114], ["C", 0.9983, 0.8329, 0.0146], ["C", 0.9979, 0.3321, 0.0126], ["Si", 0.1665, 0.6666, 0.054], ["Si", 0.3342, 0.0004, 0.0537], ["Si", 0.1663, 0.1662, 0.0539], ["Si", 0.3336, 0.5005, 0.0538], ["Si", 0.501, 0.834, 0.0539], ["Si", 0.5007, 0.3341, 0.0533], ["Si", 0.6662, 0.6668, 0.053], ["Si", 0.8338, 0.0003, 0.0533], ["Si", 0.6671, 0.1677, 0.0538], ["Si", 0.8342, 0.4998, 0.0528], ["Si", 0.9997, 0.8336, 0.0541], ["Si", 0.9994, 0.3333, 0.0533], ["C", 0.1667, 0.5, 0.0672], ["C", 0.3333, 0.8333, 0.0672], ["C", 0.1667, 1.0, 0.0672], ["C", 0.3333, 0.3333, 0.0672], ["C", 0.5, 0.6667, 0.0672], ["C", 0.5, 0.1667, 0.0672], ["C", 0.6667, 0.5, 0.0672], ["C", 0.8333, 0.8333, 0.0672], ["C", 0.6667, 1.0, 0.0672], ["C", 0.8333, 0.3333, 0.0672], ["C", 0.0, 0.6667, 0.0672], ["C", 0.0, 0.1667, 0.0672], ["Si", 0.1667, 0.5, 0.1078], ["Si", 0.3333, 0.8333, 0.1078], ["Si", 0.1667, 1.0, 0.1078], ["Si", 0.3333, 0.3333, 0.1078], ["Si", 0.5, 0.6667, 0.1078], ["Si", 0.5, 0.1667, 0.1078], ["Si", 0.6667, 0.5, 0.1078], ["Si", 0.8333, 0.8333, 0.1078], ["Si", 0.6667, 1.0, 0.1078], ["Si", 0.8333, 0.3333, 0.1078], ["Si", 0.0, 0.6667, 0.1078], ["Si", 0.0, 0.1667, 0.1078], ["C", 0.1667, 0.6667, 0.1213], ["C", 0.3333, 0.0, 0.1213], ["C", 0.1667, 0.1667, 0.1213], ["C", 0.3333, 0.5, 0.1213], ["C", 0.5, 0.8333, 0.1213], ["C", 0.5, 0.3333, 0.1213], ["C", 0.6667, 0.6667, 0.1213], ["C", 0.8333, 0.0, 0.1213], ["C", 0.6667, 0.1667, 0.1213], ["C", 0.8333, 0.5, 0.1213], ["C", 0.0, 0.8333, 0.1213], ["C", 0.0, 0.3333, 0.1213], ["Si", 0.1667, 0.6667, 0.1617], ["Si", 0.3333, 0.0, 0.1617], ["Si", 0.1667, 0.1667, 0.1617], ["Si", 0.3333, 0.5, 0.1617], ["Si", 0.5, 0.8333, 0.1617], ["Si", 0.5, 0.3333, 0.1617], ["Si", 0.6667, 0.6667, 0.1617], ["Si", 0.8333, 0.0, 0.1617], ["Si", 0.6667, 0.1667, 0.1617], ["Si", 0.8333, 0.5, 0.1617], ["Si", 0.0, 0.8333, 0.1617], ["Si", 0.0, 0.3333, 0.1617], ["C", 1.0, 0.5, 0.175], ["C", 0.1667, 0.8333, 0.175], ["C", 0.0, 0.0, 0.175], ["C", 0.1667, 0.3333, 0.175], ["C", 0.3333, 0.6667, 0.175], ["C", 0.3333, 0.1667, 0.175], ["C", 0.5, 0.5, 0.175], ["C", 0.6667, 0.8333, 0.175], ["C", 0.5, 1.0, 0.175], ["C", 0.6667, 0.3333, 0.175], ["C", 0.8333, 0.6667, 0.175], ["C", 0.8333, 0.1667, 0.175], ["Si", 1.0, 0.5, 0.2156], ["Si", 0.1667, 0.8333, 0.2156], ["Si", 0.0, 0.0, 0.2156], ["Si", 0.1667, 0.3333, 0.2156], ["Si", 0.3333, 0.6667, 0.2156], ["Si", 0.3333, 0.1667, 0.2156], ["Si", 0.5, 0.5, 0.2156], ["Si", 0.6667, 0.8333, 0.2156], ["Si", 0.5, 1.0, 0.2156], ["Si", 0.6667, 0.3333, 0.2156], ["Si", 0.8333, 0.6667, 0.2156], ["Si", 0.8333, 0.1667, 0.2156], ["C", 0.1667, 0.6667, 0.2291], ["C", 0.3333, 0.0, 0.2291], ["C", 0.1667, 0.1667, 0.2291], ["C", 0.3333, 0.5, 0.2291], ["C", 0.5, 0.8333, 0.2291], ["C", 0.5, 0.3333, 0.2291], ["C", 0.6667, 0.6667, 0.2291], ["C", 0.8333, 0.0, 0.2291], ["C", 0.6667, 0.1667, 0.2291], ["C", 0.8333, 0.5, 0.2291], ["C", 0.0, 0.8333, 0.2291], ["C", 0.0, 0.3333, 0.2291], ["H", 0.1667, 0.6667, 0.252], ["H", 0.3333, 0.0, 0.252], ["H", 0.1667, 0.1667, 0.252], ["H", 0.3333, 0.5, 0.252], ["H", 0.5, 0.8333, 0.252], ["H", 0.5, 0.3333, 0.252], ["H", 0.6667, 0.6667, 0.252], ["H", 0.8333, 0.0, 0.252], ["H", 0.6667, 0.1667, 0.252], ["H", 0.8333, 0.5, 0.252], ["H", 0.0, 0.8333, 0.252], ["H", 0.0, 0.3333, 0.252], ["O", 0.1464, 0.8108, 0.6198], ["Ge", 0.7047, 0.8009, 0.7089], ["O", 0.4794, 0.4048, 0.8662], ["O", 0.8041, 0.0389, 0.9176], ["O", 0.0564, 0.7156, 0.7279], ["O", 0.0937, 0.767, 0.7941], ["O", 0.706, 0.3946, 0.8545], ["O", 0.2177, 0.1627, 0.7485], ["O", 0.5204, 0.2328, 0.7565], ["O", 0.1775, 0.7148, 0.918], ["O", 0.065, 0.5236, 0.7484], ["O", 0.2613, 0.5051, 0.9218], ["O", 0.7668, 0.8026, 0.7894], ["B", 0.3208, 0.1603, 0.9373], ["O", 0.461, 0.1988, 0.71], ["Ge", 0.1058, 0.6053, 0.7921], ["O", 0.4295, 0.4381, 0.8191], ["O", 0.4801, 0.0146, 0.6215], ["B", 0.046, 0.3823, 0.7463], ["O", 0.8335, 0.5208, 0.6576], ["O", 0.1674, 0.3273, 0.9662], ["Ge", 0.3157, 0.4047, 0.9427], ["O", 0.8477, 0.6842, 0.9648], ["O", 0.3541, 0.1524, 0.6213], ["Ge", 0.9119, 0.0907, 0.645], ["Ge", 0.6545, 0.0929, 0.8339], ["B", 0.5499, 0.185, 0.7315], ["O", 0.7801, 0.2361, 0.813], ["O", 0.6909, 0.3328, 0.6233], ["O", 0.4755, 0.4941, 0.9636], ["O", 0.1057, 0.5033, 0.6708], ["B", 0.677, 0.3204, 0.9352], ["B", 0.3666, 0.985, 0.8463], ["O", 0.7884, 0.9245, 0.6636], ["B", 0.457, 0.5277, 0.7967], ["O", 0.0026, 0.3025, 0.7226], ["O", 0.0892, 0.349, 0.7715], ["Ge", 0.0105, 0.8043, 0.7017], ["O", 0.8254, 0.7382, 0.7043], ["B", 0.6895, 0.8046, 0.6488], ["O", 0.3309, 0.1739, 0.9663], ["Ge", 0.6225, 0.8368, 0.7929], ["O", 0.8068, 0.1533, 0.9649], ["B", 0.0497, 0.2302, 0.7885], ["O", 0.6922, 0.1117, 0.8699], ["O", 0.335, 0.47, 0.6682], ["Ge", 0.847, 0.1624, 0.8906], ["B", 0.5962, 0.399, 0.8598], ["O", 0.92, 0.3468, 0.8983], ["Ge", 0.9853, 0.6679, 0.6389], ["O", 0.0578, 0.9485, 0.814], ["Ge", 0.3971, 0.2802, 0.741], ["O", 0.3359, 0.6837, 0.9665], ["O", 0.0081, 0.9866, 0.9644], ["Ge", 0.1951, 0.6003, 0.9419], ["O", 0.4432, 0.1098, 0.664], ["O", 0.0078, 0.5227, 0.6204], ["O", 0.3836, 0.9875, 0.8748], ["O", 0.0642, 0.7814, 0.6688], ["B", 0.3878, 0.4219, 0.8472], ["O", 0.0342, 0.5119, 0.9631], ["O", 0.5614, 0.8473, 0.7043], ["O", 0.9988, 0.0217, 0.6228], ["Ge", 0.6417, 0.9758, 0.7324], ["B", 0.4769, 0.2268, 0.6796], ["O", 0.5085, 0.4921, 0.6204], ["B", 0.1314, 0.8725, 0.8144], ["O", 0.937, 0.0986, 0.7814], ["O", 0.6653, 0.8477, 0.9639], ["O", 0.9951, 0.2124, 0.6722], ["O", 0.6558, 0.9348, 0.8242], ["O", 0.9864, 0.1668, 0.869], ["B", 0.5114, 0.5443, 0.743], ["O", 0.9166, 0.4789, 0.7983], ["O", 0.9671, 0.5846, 0.8898], ["Ge", 0.2156, 0.4906, 0.6451], ["O", 0.5718, 0.9228, 0.7671], ["B", 0.7763, 0.3816, 0.6486], ["O", 0.6232, 0.6824, 0.6666], ["O", 0.0064, 0.798, 0.9141], ["O", 0.6412, 0.1373, 0.726], ["O", 0.4796, 0.0618, 0.8274], ["Ge", 0.9455, 0.9399, 0.786], ["B", 0.8828, 0.4507, 0.9023], ["Ge", 0.0045, 0.8316, 0.9503], ["O", 0.1285, 0.9917, 0.7093], ["O", 0.0177, 0.9233, 0.7538], ["O", 0.8225, 0.1452, 0.621], ["O", 0.6521, 0.3245, 0.9639], ["B", 0.1202, 0.0269, 0.7369], ["O", 0.654, 0.8104, 0.6215], ["B", 0.4252, 0.0911, 0.6348], ["O", 0.4755, 0.6622, 0.7992], ["Ge", 0.6642, 0.993, 0.9449], ["O", 0.5215, 0.9176, 0.9174], ["O", 0.1236, 0.2485, 0.8134], ["Ge", 0.9545, 0.3504, 0.6874], ["Ge", 0.5001, 0.4982, 0.6569], ["O", 0.6045, 0.6821, 0.7395], ["O", 0.269, 0.4178, 0.8581], ["O", 0.0067, 0.4079, 0.8367], ["Ge", 0.0907, 0.3084, 0.846], ["O", 0.8503, 0.692, 0.6199], ["O", 0.4601, 0.4709, 0.7697], ["Ge", 0.4516, 0.0286, 0.9096], ["O", 0.5204, 0.007, 0.966], ["O", 0.3185, 0.6438, 0.6229], ["B", 0.8946, 0.3724, 0.8172], ["O", 0.7915, 0.2849, 0.6658], ["O", 0.1518, 0.8285, 0.9669], ["B", 0.0502, 0.6997, 0.907], ["O", 0.8028, 0.9695, 0.7288], ["O", 0.3207, 0.2708, 0.922], ["O", 0.913, 0.4761, 0.7079], ["O", 0.2301, 0.902, 0.8353], ["O", 0.3065, 0.0403, 0.9244], ["O", 0.5971, 0.2054, 0.9176], ["O", 0.53, 0.3652, 0.6714], ["B", 0.0072, 0.5723, 0.7263], ["O", 0.7854, 0.4415, 0.9224], ["O", 0.1573, 0.3407, 0.6216], ["O", 0.4546, 0.4409, 0.7219]]}, "definitions": "The barrier for holes is the channel's valence edge less the insulator's, and that for electrons is the insulator's conduction edge less the channel's. By our own rule, the glass's valence edge passes over one filled level for every 20 anions, which in oxides usually puts it 0.2 to 0.7 eV under the highest, and with nitrogen can put it further. Its conduction edge passes over up to as many empty levels that are spread over fewer than ten atoms.", "run_times": ["r²SCAN and HSE06 on the channel's crystal (8 atoms): 8 s on 16 vCPUs (Intel Xeon).", "melt, quench and vibrations of the glass with PET-MAD, 6 runs (121 atoms): 1,031 to 1,606 s each on 4 vCPUs (Intel Xeon).", "r²SCAN relaxation of the glass in the DFT code, 6 runs (121 atoms): 335 to 755 s each on 16 vCPUs (AMD EPYC, Intel Xeon).", "levels of the glass in the DFT code, once with HSE06 and twice with dielectric-dependent PBE0, 6 runs (121 atoms): 396 to 539 s each on 16 vCPUs (AMD EPYC, Intel Xeon).", "melt and quench of the insulator on the channel with PET-MAD, 10 runs (290 atoms): 1,185 to 2,046 s each on 16 vCPUs (AMD EPYC).", "r²SCAN relaxation of the stack in the DFT code, 10 runs (386 atoms): 217 to 989 s each on 16 vCPUs (AMD EPYC, Intel Xeon)."]}